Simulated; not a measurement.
{"formula": "In2Ga2Ge", "space_group": "P4/mbm", "property": "Bader charges", "method": {"name": "r²SCAN, with Bader's analysis of the density", "program": "our DFT code", "known_error": "In our tests on over 100 crystals, our DFT code's and VASP's mean charges of an element differed by 0.01 e in the median, and by about 0.3 e at most, in perchlorates, where our DFT code's match a calculation with all the electrons."}, "notes": ["A Bader charge is not an oxidation state: in a salt it's usually smaller, and in an alloy it also counts how the atoms share the space.", "Our own script averages the atoms' charges, and gives any maximum of the density on a bond between two like atoms of a non-metal or metalloid to those atoms.", "Electrons between the atoms, as in an electride, count as an atom's unless the density has a maximum there."], "structure": {"cell": {"a": 6.832, "c": 4.803}, "sites": [["In", "4g", 0.18, 0.68, 0], ["Ga", "4h", 0.366, 0.866, 0.5], ["Ge", "2b", 0, 0, 0.5]], "relaxed_in": "r²SCAN", "starting_structure": "a calculated one from the Alexandria database"}, "values": {"mean_charges_e": {"In": 0.22, "Ga": -0.03, "Ge": -0.37}, "mean_basin_volumes_Å3": {"In": 25.1, "Ga": 19.2, "Ge": 23.6}}, "ground_state": {"method": "r²SCAN", "program": "our DFT code", "energy_above_hull_meV_per_atom": 168, "magnetic_order": "none"}, "run_times": {"this_property": ["Our DFT code, r²SCAN single point with Bader charges (10 atoms, 384 k-points): 47 s on 4 vCPUs (Intel Xeon)."]}}